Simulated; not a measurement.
{"formula": "C4H6FN3Zn", "space_group": "I-42d", "property": "lattice thermal conductivity", "of": {"temperature_K": 300}, "method": {"name": "the phonons' Boltzmann equation with three-phonon, four-phonon and isotope scattering, and wave-like tunnelling between branches, on forces from r²SCAN+rVV10", "program": "The DFT code, phono3py 4.13 and FourPhonon 1.3, with our own scripts for the force constants", "known_error": "In our tests near 300 K, some in PBEsol, crystals that were too anharmonic for this method or had imaginary modes came out at 0.3 to 4 times the measured value."}, "notes": ["An element's sites are numbered in the order in which the structure lists them.", "Wavevectors q are in the reciprocal axes of the conventional cell. After ≡ comes the shortest equivalent one.", "The remaining notes are on the crystal's structure and ground state.", "The gap in r²SCAN+rVV10 is typically 20 to 30% too narrow, by our tests."], "caution": "Some of these results are doubtful; see the notes after them.", "values": {"conductivity_W_per_m_K": null}, "structure": {"cell": {"a": 13.33, "c": 6.452}, "sites": [["Zn", "8d", 0.1924, 0.25, 0.125], ["C", "16e", 0.0103, 0.1543, 0.7933], ["C", "16e", 0.0215, 0.7113, 0.2704], ["N", "8d", 0.0411, 0.25, 0.125], ["N", "16e", 0.1165, 0.7259, 0.2186], ["H", "16e", 0.0265, 0.0764, 0.8344], ["H", "16e", 0.0493, 0.6559, 0.5722], ["H", "16e", 0.0789, 0.1849, 0.7275], ["F", "8d", 0.6849, 0.25, 0.125]], "relaxed_in": "r²SCAN+rVV10", "starting_structure": "a measured one from the Crystallography Open Database"}, "ground_state": {"method": "r²SCAN+rVV10", "program": "dft", "energy_above_hull_meV_per_atom": 111, "magnetic_order": "none"}, "notes_on_the_results": {"notes": ["The conductivity isn't settled, since the calculation gives its phonons a mean width of 49.5% of their frequencies, counting none as over 100%, which is too wide for the method, whose limit is 8%. That width may be the method's error, since the crystal has stiff bonds, with phonons up to 3145 cm⁻¹, and where such bonds swing, as in a molecular ion, this method can overstate four-phonon scattering. Without four-phonon scattering, whose calculated rates are unsure once they are so high, the mean width would be 4.1%. The fitted force constants give no imaginary phonon.", "The solution itself came to 1.80 W/(m K), as a mean over directions. That and the figures below may be far off, and count as no values. In our tests, crystals that were too anharmonic mostly came out at 0.4 to 0.9 times their measured conductivities, but CuI at 4 times. The force constants were fitted to the forces in 36 randomly displaced supercells, with Born charges found by perturbation theory with r²SCAN.", "By direction, the solution came to 1.98 W/(m K) in the plane of a and b, and 1.43 along c.", "The heat capacity is 1.84 MJ/(m³ K). In displacements as large as classical thermal motion's, the cubic forces are 12% of the harmonic ones. The strongest bonds set that figure, which says little of a loosely held atom. Over all the modes, most of which carry little heat, the phonons' widths are on average 49.5% of their frequencies, and would be 4.1% without four-phonon scattering. Four-phonon collisions make 59% of the scattering of those that carry the heat.", "Half of the heat is carried by phonons below 50 cm⁻¹, and nine tenths below 122, in a spectrum that reaches 3145 and whose widest gap runs from 1539 to 3029. Half is carried by free paths of over 1.5 nm, in modes that hold 1.4% of the heat capacity. Half is carried by phonons that are faster than 2.1 km/s, and half by those that live longer than 0.72 ps. These medians follow whichever modes still carry the heat, so more scattering can raise them.", "By frequency, in steps of 20 cm⁻¹ from zero, the shares of the heat are 4, 28, 32, 13, 4, 8, 3, 2 and 2%, with 4% above 180. By branch, counted from the lowest at each wavevector, the first 6 carry 25, 16, 5, 9, 7 and 3%, and the other 174 together 37%.", "These are the 8 modes with the largest shares of the heat on this mesh of 90 wavevectors, each with its number of equivalent wavevectors, its frequency, speed and lifetime, and their joint share: branch 1 at q = (1/3, 1/3, 1/5), ×8, 34 cm⁻¹, 2.1 km/s, 2.2 ps, 8.0%; branch 1 at q = (1/3, 0, 1/5), ×8, 26 cm⁻¹, 2.2 km/s, 1.3 ps, 6.2%; branch 5 at q = (1/3, 1/3, 0), ×4, 47 cm⁻¹, 3.0 km/s, 1.5 ps, 5.6%; branch 7 at q = (1/3, 0, 1/5), ×8, 65 cm⁻¹, 3.1 km/s, 0.43 ps, 4.1%; branch 4 at q = (1/3, 1/3, 1/5), ×8, 51 cm⁻¹, 2.4 km/s, 0.91 ps, 3.6%; branch 1 at q = (0, 0, 1/5), ×2, 24 cm⁻¹, 2.2 km/s, 2.0 ps, 3.0%; branch 2 at q = (0, 0, 1/5), ×2, 24 cm⁻¹, 2.2 km/s, 2.0 ps, 3.0%; branch 1 at q = (1/3, 0, 0), ×4, 10 cm⁻¹, 1.3 km/s, 3.7 ps, 2.7%. The modes nearest Γ also stand for the longer waves that the mesh misses, so their shares, and those of the lowest frequencies, depend on the mesh. The four-phonon rates are sampled at random, so the lifetime and share of a mode that is scattered mostly that way can be far off.", "It would be 25% higher without four-phonon scattering, the same with one isotope of each element, and the same by relaxation times. Tunnelling between modes gives 94% of it, or 1.7 W/(m K), which is left out of the shares of the heat above. In grains of 100 nm, whose walls scatter every phonon, it is 1.79 W/(m K), or 99% as much. That includes 1.7 W/(m K) of tunnelling, which was calculated again with the walls' scattering added to the modes' widths. Of the heat in those grains, tunnelling aside, half is carried below 51 cm⁻¹ and nine tenths below 123, and the lowest three branches carry 45%. With tunnelling, the conductivity within such a grain is 1.98 W/(m K) along a, 1.98 along b and 1.43 along c. Tunnelling isn't calculated again for the mean values without four-phonon scattering and with one isotope of each element, but is held at 1.7 W/(m K).", "By the fitted force constants, the lowest optical mode at Γ is 9 cm⁻¹, with 58% of its kinetic energy on F, 19% on Zn and 13% on N (12% on N2); and the lowest mode of the waves that double the cell, at the zone-boundary point q = (0, 0, 1) ≡ (1, 0, 0), is 23 cm⁻¹, with 39% of its kinetic energy on F, 26% on Zn, 16% on C and 16% on N (13% on N2). Under 40 cm⁻¹ the fit can be off by tens of cm⁻¹, and can hide a weak instability. A mode can be low because its atoms are heavy, so these shares needn't show which atom is held most loosely.", "At 300 K its phonons are strongly damped. Heat then also shifts their frequencies, which is left out, and can change the value by a third or more. The widths and the four-phonon share may be too high, and the conductivity too low, since the crystal has stiff bonds, with phonons up to 3145 cm⁻¹, and where such bonds swing, as in a molecular ion, this method can overstate four-phonon scattering. Hydrogen's zero-point motion is large, and its effect on the force constants is left out. In our test, r²SCAN gave LiH 1.5 times its measured conductivity, and NaH 3 times a pressed pellet's.", "In its harmonic spectrum, by frozen waves, a mode at Γ or on the zone's boundary is too soft, beside the calculation's noise, to be sure of its frequency or that it's real."]}, "run_times": {"this_property": ["Drawing of randomly displaced supercells: 9 s on 4 vCPUs (Intel Xeon).", "r²SCAN+rVV10 single point, 40 runs: from 9 s (180 atoms, 1 k-point) to 38 s (300 atoms, 4 k-points) on 16 vCPUs (AMD EPYC), summing to 13 min.", "r²SCAN DFPT permittivity and Born charges with their ground state (60 atoms, 24 k-points, further k-points of its own for the field's response): 24 s on 16 vCPUs (AMD EPYC).", "phono3py and FourPhonon, phonon Boltzmann transport with three-phonon scattering and randomly sampled four-phonon processes, after a fit of force constants to given forces (60 atoms, 90 three-phonon q-points): 14 min on 16 vCPUs (AMD EPYC).", "Together these used 7.3 vCPU-hours."]}}